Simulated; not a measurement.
{"formula": "Bi2MgPdO6", "space_group": "P2_1/c", "property": "spin–orbit splittings at the band edges", "method": {"name": "r²SCAN with spin–orbit coupling", "program": "dft", "known_error": "In our tests on 11 semiconductors with no atom heavier than tellurium, r²SCAN's split-off energies were typically 5% under the measured ones (in Carrier and Wei, arXiv:cond-mat/0403409), while its gaps are usually too narrow, and its spin splittings have had only one test against measurement (Sakano et al., arXiv:1205.3005)."}, "notes": ["The bands, and so the gap, were made self-consistent with spin–orbit coupling, with no atom moved.", "The crystal has an inversion, which with time reversal keeps every level twofold, so no band's spins are split.", "Coordinates of k are in the reciprocal axes of the conventional cell.", "The remaining notes are on the crystal's structure and ground state.", "In our tests on compounds of Rh, Ir, Pd, Pt or Au with oxygen or a halogen, the gap in r²SCAN was typically 30 to 50% narrower than HSE06's, which may itself be too wide."], "values": {"r²SCAN_gap_without_the_coupling_eV": 1.24, "r²SCAN_gap_with_the_coupling_eV": 1.19, "valence_top_at": "zone-boundary point k = (0.5, 0, 0)", "conduction_bottom_at": "Γ", "valence_spin_splitting_meV": 0, "valence_spin_splitting_coefficient_α_eV_Å": 0, "conduction_spin_splitting_meV": 0, "conduction_spin_splitting_coefficient_α_eV_Å": 0}, "structure": {"cell": {"a": 5.467, "b": 5.778, "c": 9.489, "beta": 124.11}, "sites": [["Bi", "4e", 0.2367, 0.0657, 0.7298], ["Mg", "2a", 0, 0, 0], ["Pd", "2d", 0.5, 0, 0.5], ["O", "4e", 0.1633, 0.0389, 0.2562], ["O", "4e", 0.2103, 0.6817, 0.0243], ["O", "4e", 0.3505, 0.223, 0.0604]], "relaxed_in": "r²SCAN", "starting_structure": "a calculated one from the Alexandria database"}, "ground_state": {"method": "r²SCAN", "program": "dft", "energy_above_hull_meV_per_atom": 23, "magnetic_order": "none"}, "notes_on_the_results": {"notes": ["Without the coupling, neither edge is a threefold level that lies clear of the other bands, so no split-off energy is given."]}, "run_times": {"this_property": ["r²SCAN+SOC single point with band energies (20 atoms, 36 k-points, with a search for the band edges over many further k-points): 22 s on 16 vCPUs (AMD EPYC)."]}}